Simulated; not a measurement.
{"formula": "Np(PO4)F", "space_group": "Pnma", "property": "magnetic ordering temperature, exchange couplings and magnons", "method": {"name": "r²SCAN+U (U = 1 eV on Np) fit to collinear orders' energies, with a classical Monte Carlo", "program": "The DFT code and UppASD 6.0.2", "known_error": "Our tests had too few crystals with such spins to give its error."}, "notes": ["These values belong to the calculated collinear order, which may well not be the real one, and another order would have others.", "The couplings are from the energies of collinear orders, with the relaxed crystal held. 15 runs were made, in cells of up to 56 atoms. The k-meshes have 12 to 24 points.", "The Curie–Weiss temperature is much rougher than an ordering temperature, and can have the wrong sign where couplings compete.", "With the same couplings, quantum spins S would have mean-field and Curie–Weiss temperatures (S + 1)/S times as large as these classical ones.", "With a U the couplings and magnons may still be too strong. Classical spins order too low, which can hide that in the temperature.", "The remaining notes are on the crystal's structure and ground state.", "The ground state's moments on neptunium are the spins alone, without the orbital moments that spin–orbit coupling brings. The real moments on neptunium, and their order, may be quite different, or they may vanish.", "r²SCAN+U can choose the wrong magnetic order, or give one to a crystal that really has none."], "caution": "Some of these results are doubtful; see the notes after them.", "structure": {"cell": {"a": 8.679, "b": 6.959, "c": 6.328}, "sites": [["Np", "4c", 0.0541, 0.25, 0.152], ["P", "4c", 0.3953, 0.25, 0.8164], ["O", "4c", 0.0043, 0.25, 0.4947], ["O", "4c", 0.2283, 0.25, 0.8839], ["O", "8d", 0.0681, 0.5769, 0.1691], ["F", "4c", 0.2858, 0.25, 0.3095]], "relaxed_in": "r²SCAN+U (U = 1 eV on Np)", "starting_structure": "a calculated one from the Materials Project"}, "values": {"neel_temperature_K": null}, "ground_state": {"method": "r²SCAN+U", "program": "dft", "energy_above_hull_meV_per_atom": 0, "magnetic_order": "antiferromagnetic"}, "notes_on_the_results": {"notes": ["Because of the f moments of Np, none of the figures below is given as a value.", "They are fitted to E = −Σ J e·e over pairs of unit vectors, so a positive J favours parallel spins. There are 7 couplings, out to 7.0 Å, which take in those of longer bonds. The fit misses the energies by 0.00 meV per spin, where those energies span 1.8 meV per spin. The spins are Np 3.0 μB, by the orders' net moments. Spin–orbit coupling is left out, and the functional describes the f moments of Np badly, so what follows may be far from the truth.", "The chief couplings in meV, each with the first atom's number of such neighbours and how their spins lie: Np–Np −0.75 (2 at 4.09 Å, opposed), +0.24 (2 at 4.51 Å, parallel), +0.10 (2 at 5.69 Å, opposed), +0.07 (4 at 5.80 Å, opposed), +0.06 (2 at 6.33 Å, parallel), +0.01 (2 at 6.69 Å, parallel), −0.11 (2 at 6.96 Å, parallel).", "All of one atom's couplings add up to: Np +1.45 meV. In such a sum each counts as positive where it favours this order. In the model, parallel spins lie 1.0 meV per spin above this order, with the structure held.", "Cooled in UppASD, the model ends in a spiral or canted state, under 0.01 meV per spin below this order. That gain is 0.3% of the cooled state's energy. In that state the Np–Np pairs at 5.69 Å that are opposed in this order have a mean cosine of −0.23, and the Np–Np pairs at 6.33 Å that are parallel in this order have a mean cosine of +0.17. The gain is under twice what the fit misses its own energies by, so it doesn't show which state is really lower.", "In a classical Monte Carlo (UppASD) the cooled state orders at 1.3 K, against 5.6 K in mean field. That state isn't the collinear order that was calculated, but is nearly level with it and has no net moment either. Couplings that oppose this order cancel 32% of those that favour it. The Monte Carlo's figure is sensitive to errors in that share. The Curie–Weiss temperature is −2.5 K."]}, "run_times": {"this_property": ["r²SCAN+U single point, 3 runs (28 atoms, 24 k-points, spin-polarised): 73 to 99 s each on 4 vCPUs (AMD EPYC), summing to 4.4 min.", "r²SCAN+U single point, 12 runs (spin-polarised): from 19 s (28 atoms, 24 k-points) to 93 s (56 atoms, 18 k-points) on 16 vCPUs (AMD EPYC), summing to 11 min.", "UppASD, classical Heisenberg Monte Carlo temperature scan with the model's ground state (4 spins and 32 couplings per cell, supercells of some thousands of spins): 57 s on 16 vCPUs (AMD EPYC).", "Together these used 3.5 vCPU-hours."]}}